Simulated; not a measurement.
{"formula": "Ni3Sb2", "space_group": "Ibam", "property": "band gap", "method": {"name": "HSE06, without phonons or spin–orbit coupling, but for the values that name the coupling", "program": "dft", "known_error": "In our tests HSE06 closed several narrow gaps, of up to 0.3 eV, and an optical one of 0.75 eV. A zero can also be false where the real crystal has a lower symmetry."}, "values": {"band_gap_eV": 0.0, "band_gap_with_spin_orbit_eV": 0.0}, "structure": {"cell": {"a": 6.136, "b": 10.391, "c": 4.934}, "sites": [["Ni", "4a", 0, 0, 0.25], ["Ni", "8j", 0.1426, 0.4026, 0], ["Sb", "8j", 0.2442, 0.1521, 0]], "relaxed_in": "r²SCAN", "starting_structure": "a guess, made by putting other elements into another crystal's structure, and relaxing or resizing it with learned potentials"}, "ground_state": {"method": "r²SCAN", "program": "dft", "energy_above_hull_meV_per_atom": 84, "band_gap_eV": 0.0, "band_gap_with_spin_orbit_eV": 0.0, "magnetic_order": "none"}, "notes_on_the_results": {"notes": ["When HSE06 is made self-consistent with spin–orbit coupling, there is still no gap."]}, "run_times": {"this_property": ["HSE06 single point with band energies (10 atoms, 135 k-points, bands at 8 k-points): 56 s on 16 vCPUs (Intel Xeon).", "r²SCAN+SOC single point with band energies (10 atoms, 160 k-points, with a search for the band edges over many further k-points): 32 s on 16 vCPUs (Intel Xeon).", "HSE06+SOC single point with band energies (10 atoms, 135 k-points, bands at 4 k-points): 7.2 min on 32 vCPUs (Intel Xeon).", "Together these used 4.2 vCPU-hours."]}}